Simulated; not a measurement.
{"formula": "CaCdBr4", "space_group": "C2/m", "property": "refractive index and optical absorption", "method": {"name": "r²SCAN+rVV10 by independent particles, moved to HSE06's gap, without excitons, local fields, phonons or spin–orbit coupling", "program": "dft", "known_error": "In our tests on 54 crystals with direct gaps over 1.2 eV, it missed the refractive index measured below the gap by 3% on average, while Abbe numbers were about a quarter too high, and absorption near the edge was often only half the measured."}, "notes": ["Local fields would lower the index and the absorption most for light polarised perpendicular to its layers. In our tests on four layered semiconductors, that index less the one within the layers was 0.2 to 0.6 too high, so a large birefringence may be half the real one, and a small one many times too small or of the wrong sign.", "The onsets rest on HSE06's gap, which is too narrow in such halides, and leave out excitons, which lower a real edge and so take back part of that error. In our tests on five, that gap lay from 1.5 eV under the measured edge of absorption to 0.3 above it.", "The remaining notes are on the crystal's structure and ground state.", "The gap of a halide in r²SCAN+rVV10 is typically 25 to 35% too narrow, by our tests."], "caution": "Some of these results are doubtful; see the notes after them.", "values": {"refractive_index_at_long_wavelengths": 1.89, "electronic_permittivity": 3.55, "refractive_index_at_589_nm": 1.93, "refractive_index_at_589_nm_by_polarisation": {"perpendicular to the bc plane": 1.91, "along c": 1.94, "along b": 1.94}, "birefringence_at_long_wavelengths": 0.033, "birefringence_at_589_nm": 0.036, "abbe_number": 28, "onset_of_direct_absorption_at_1_per_μm_eV": 4.35, "onset_above_band_gap_eV": 0.12, "onset_of_direct_absorption_at_10_per_μm_eV": 5.11, "direct_absorption_at_589_nm_per_μm": 0, "efficiency_of_an_ideal_solar_cell_0.5_μm_thick_by_direct_absorption_percent": 0.0}, "structure": {"cell": {"a": 14.422, "b": 4.097, "c": 7.068, "beta": 119.14}, "sites": [["Ca", "2a", 0, 0, 0], ["Cd", "2d", 0, 0.5, 0.5], ["Br", "4i", 0.1248, 0, 0.4682], ["Br", "4i", 0.3744, 0, 0.0514]], "relaxed_in": "r²SCAN+rVV10", "starting_structure": "a calculated one from the Alexandria database"}, "ground_state": {"method": "r²SCAN+rVV10", "program": "dft", "energy_above_hull_meV_per_atom": 12, "magnetic_order": "none"}, "notes_on_the_results": {"notes": ["Every transition is moved up by 0.66 eV, which makes the least direct gap 4.24 eV, as in HSE06. That is also its band gap.", "The transition across r²SCAN+rVV10's least direct gap, at Γ, is allowed: its Kane energy 2|p|²/m is 1.86 eV, as a mean over polarisations.", "Some polarisation reaches 1 per μm at 4.25 eV, and at 4.52 eV all of them do, a spread of 0.26 eV. The first polarisation lies nearly perpendicular to the bc plane and the last along b, 90° apart.", "Up to 11 eV, the mean ε₂, smoothed by 0.1 eV, has peaks of 2.3 at 5.8 eV, 5.8 at 7.9 eV and 6.0 at 8.8 eV.", "Spin–orbit coupling, which is left out, narrows the least direct gap by 0.12 eV, and may move the onsets by as much."]}, "run_times": {"this_property": ["HSE06 single point with band energies (6 atoms, 36 k-points, bands at 5 k-points): 9 s on 16 vCPUs (Intel Xeon).", "r²SCAN+rVV10 single point with independent-particle optics (6 atoms, 96 k-points, 48-point k-mesh for the optics, 67 bands, k·p interpolation between the k-points): 39 s on 4 vCPUs (Intel Xeon).", "r²SCAN+rVV10 single point with independent-particle optics (6 atoms, 96 k-points, 1 k-point for the optics, 21 empty bands): 22 s on 4 vCPUs (Intel Xeon).", "Together these used 6.5 vCPU-minutes."]}}